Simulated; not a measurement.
{"formula": "MnFe6Co", "space_group": "R-3m", "property": "magnetocrystalline anisotropy and orbital moments", "method": {"name": "r²SCAN with spin–orbit coupling, in the projected form, by second variation, summed by tetrahedra", "program": "dft", "known_error": "On 20 ferromagnetic metals in our tests, given their measured structures and orders, it had the measured easy direction for 16 and the anisotropy constant within a factor of two for 10, but another order can reverse its sign. r²SCAN has no unique form for spins that can tilt. On 60 random magnets with small cells, in the DFT code but with smearing, older PAW data and coarser k-meshes, the spin–orbit part in its multicollinear form, which we trust less, differed from the projected form's by a median of 21%, and had the other sign for 6. In the projected form, second variation came within 10% of self-consistent runs for 56 of the 58 of those that had both."}, "notes": ["These values belong to the calculated collinear order, which may well not be the real one, and another order would have others.", "The anisotropy is for 0 K, and includes the dipolar energy. We haven't tested the orbital moments against measurements.", "An element's sites are numbered as they come in the structure.", "The remaining notes are on the crystal's structure and ground state.", "r²SCAN puts the magnetic metals Cr, Fe and Co too low in energy beside many of their compounds, so one that has been made can seem unstable, most of all where that element is among its competing phases.", "r²SCAN can give a metal moments that are too large, or that the real one lacks, and can choose the wrong order."], "values": {"anisotropy_constant_MJ_per_m3": -0.22, "anisotropy_energy_meV_per_magnetic_atom": -0.016, "easy_plane_at_right_angles_to": "c", "direction_is_clear_of_the_k_point_error": true, "field_that_turns_it_out_of_the_plane_T": 0.21, "spin_magnetisation_T": 2.61, "orbital_moments_μB": {"spins along c": {"Mn": -0.003, "Fe1": 0.053, "Fe2": 0.046, "Fe3": 0.047, "Co": 0.071}, "spins along a": {"Mn": -0.001, "Fe1": 0.049, "Fe2": 0.046, "Fe3": 0.049, "Co": 0.069}}}, "structure": {"cell": {"a": 4.071, "c": 20.032}, "sites": [["Mn", "3a", 0, 0, 0], ["Fe", "6c", 0, 0, 0.1279], ["Fe", "6c", 0, 0, 0.2528], ["Fe", "6c", 0, 0, 0.3791], ["Co", "3b", 0, 0, 0.5]], "relaxed_in": "r²SCAN", "starting_structure": "a calculated one from the Alexandria database"}, "ground_state": {"method": "r²SCAN", "program": "dft", "energy_above_hull_meV_per_atom": 68, "magnetic_order": "ferromagnetic"}, "notes_on_the_results": {"notes": ["Spin–orbit coupling is added to the collinear state by second variation. In r²SCAN the spin moments within atomic spheres are Mn 3.45, Fe1 2.99, Fe2 2.72, Fe3 2.83, Co 1.94 μB. The magnetic atoms are taken to be those of Mn, Fe1, Fe2, Fe3 and Co.", "The spins lie in the plane at right angles to c. Along c they cost 0.0161 meV per magnetic atom more, so K = −0.215 MJ/m³, to within about 0.015 from the k-points and how they are summed.", "In meV per magnetic atom, the energy along a less that along c is made of −0.0127 from spin–orbit coupling in second variation with smearing, −0.0023 from removing the smearing and −0.0011 from the dipolar fields between the atoms (without a sample's shape). Half the change in each element's spin–orbit energy is Mn −0.0049, Fe −0.0069, Co −0.0005. That splits what two elements cause together equally between them, and would add up to the first part if second order were exact.", "Orbital moments are means over a site's atoms, projected on orthogonalised (Löwdin) atomic orbitals, in second variation, and positive where parallel to the atom's spin.", "As a magnet it has no easy axis, and so no magnetic hardness.", "The dipolar part is summed over the spin density of the run without spin–orbit coupling. It leaves out each atom's field on itself, taking an atom to be all the points that lie nearest to it. With touching spheres as the atoms, it would be −0.0012 meV per magnetic atom, in place of −0.0011.", "In its projected form, r²SCAN sees the spin density only along the direction that is being tested, so a tilt of the spins away from that direction has no exchange field.", "The finest k-mesh has 4,000 points. The directions' energies are summed on it by tetrahedra, which have no smearing but converge more slowly with the k-mesh. The density, the spin and orbital moments and the elements' shares have a Gaussian smearing of 0.1 eV. The PAW data and the cutoff, of 561 eV, are the defaults of the DFT code."]}, "run_times": {"this_property": ["r²SCAN single point (8 atoms, 500 k-points, spin-polarised): 43 s on 4 vCPUs (Intel Xeon).", "NumPy and SciPy, dipolar sum over the spin density: 8 s on 4 vCPUs (Intel Xeon).", "r²SCAN single point with force-theorem magnetic anisotropy, continued from the converged state (8 atoms, 500 k-points, 4,000-point k-mesh for the non-self-consistent bands, spin-polarised): 5.9 min on 4 vCPUs (Intel Xeon).", "Together these used 27 vCPU-minutes."]}}